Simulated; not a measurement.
{"material": "amorphous La₂O₃", "defect": "Zr in place of La", "method": "These results are calculated by density functional theory, in the hybrid HSE06 unless a key names another functional. The film is modelled by 6 periodic cells, with no surface, which were chosen from 9 for a low energy and a wide gap. First the learned potential PET-MAD-S 1.6 quenched them from the melt at about 400 K/ps, with springs to keep hot anions from pairing. r²SCAN then aged each by keeping whichever of over 100 local disturbances lowered it, and r²SCAN+rVV10 relaxed it to zero stress. Plain r²SCAN then relaxed its atoms once more. Each site is a random La atom of a cell. The film only relaxes about the defect, and isn't melted or annealed with it, so an impurity that was there during growth may be bonded otherwise. Our plane-wave PAW DFT code relaxed each charge at fixed volume and spin, first in r²SCAN (500 eV) from distorted starts and from the neighbouring charges' structures, and then in HSE06 (450 eV) from the best of those, at Γ. Spin–orbit coupling and zero-point motion are left out. Charged cells have Kumagai and Oba's correction, and vertical levels that of Gake et al., both in our own code, with the film's dielectric constants from perturbation theory in r²SCAN, at Γ in one to three of its cells.", "known_error": "In our tests, mostly on vacancies, H and main-group guests in oxides and nitrides, a site's thermodynamic level in HSE06 moved by 0.05 eV in VASP at the same structures (root mean square), by 0.2 in a cell four times as large, and by 0.2 with 60% more starts, which moved a mean of six sites by 0.1. Most hardly moved, and a few by 1 eV or more. Those starts moved HSE06's vertical levels by 0.4 eV, and formation energies in both HSE06 and r²SCAN by 0.2, apart from two sites in Si₃N₄. Where we compared them, HSE06's gaps of such cells lay from about 1.5 eV under measured ones (SiO₂ and AlN) to about 1 over (Nb₂O₅), so whether a level near an edge is in a real film's gap isn't settled.", "check_against_measurements": "In HSE06, eleven vertical levels in amorphous oxides were 0.9 eV from measured absorption, photoemission and detrapping energies (root mean square), which misses our bar of 0.6, though an absorption also has the attraction that these leave out. The error in a change was 1.2 eV, against 2.1 for predicting none. HSE06's thermodynamic levels in two silicate glasses failed against redox potentials in melts: under 80% of pairs were in order, and changes were worse than predicting none. A melt compensates each charge and these cells don't, and the errors follow the defect's charge, by about 1 eV for each unit.", "definitions": "A level is the Fermi level at which two relaxed charges are equal in energy, whatever barrier lies between them. A vertical level keeps the atoms of its first charge, and has no attraction between electron and hole. Each method's edges are its own highest filled and lowest empty levels of the same cell with nothing added. They can be tail states, and they and the film's own traps can lie on the miscoordinated atoms that a fast quench leaves. U is the level at which a charge gains an electron less that at which it loses one. It is given only at sites where every carrier is on or beside the defect, and the spin on the Zr changes in both steps with no bond between anions made or broken, so its mean needn't be the difference of the mean levels. A carrier counts as spread if under about half of it lies in a sphere of 15 atoms' volume. So small a cell can't hold a shallow, hydrogen-like state. A state with no unpaired electron is spin-restricted. Each method has its own state of each charge, which is the lowest that it found, except that one with a spread carrier has to be 0.7 eV lower to count, and one with a carrier trapped elsewhere 0.5 eV. Charges that weren't tried can be lower, as the film itself can trap further carriers. A bond is any contact within 0.45 Å of the covalent radii's sum that no third atom bridges at over 80°. Formation energies have the Fermi level at the method's own valence edge, and exchange atoms with ω-Zr and double hcp La. They leave out what the glass itself gained, where undoing the defect shows a gain. If the Zr held all the change, its formal valence would be the charge plus 3. An atom's spin or share is that in its Voronoi cell.", "charges_tried": ["+1", "0", "−1"], "site": "2 of 6", "place_angstrom": [5.73, 7.85, 12.79], "bonds_of_the_La_that_was_there_in_r2scan": "O at 2.36, O at 2.44, O at 2.48, O at 2.52, O at 2.52, O at 2.53, O at 3.02 Å", "the_host_cells_atoms_by_number_of_bonds_in_r2scan": {"La": {"5": 3, "6": 22, "7": 17}, "O": {"3": 2, "4": 45, "5": 16}}, "structure_before_relaxing_made_from_the_r2scan_host": {"lattice_angstrom": [[12.335, 0.01, 0.877], [-0.002, 11.913, -0.196], [0.878, -0.191, 12.396]], "positions_angstrom": {"La1": [11.72, 5.11, 2.46], "La2": [-0.55, 11.29, 6.89], "La3": [0.9, 1.71, 1.1], "La4": [11.91, 8.24, 10.0], "La5": [2.47, 1.95, 6.88], "La6": [9.35, 4.81, 5.57], "La7": [5.28, 7.83, 4.28], "La8": [2.35, 6.82, 10.93], "La9": [1.89, 8.21, 2.51], "La10": [8.53, 6.84, 8.87], "La11": [2.26, 8.27, 6.53], "La12": [7.99, 1.18, 5.45], "La13": [11.58, 1.24, 11.37], "La14": [8.39, 9.95, 6.96], "La15": [6.01, 4.24, 5.28], "La16": [12.45, 4.73, 8.74], "La17": [10.78, 10.87, 4.15], "La18": [6.68, 4.96, 1.93], "La19": [8.9, 7.6, 3.57], "La20": [12.09, 2.6, 5.4], "La21": [7.6, 1.67, 12.26], "La22": [9.28, 2.29, 2.24], "La23": [8.81, 10.61, 10.52], "La24": [4.78, 1.64, 3.23], "La25": [5.71, 0.94, 9.25], "La26": [4.99, 11.0, 5.89], "La27": [4.18, 5.23, 8.03], "La28": [11.47, 10.15, 0.89], "La29": [1.86, 11.37, 3.78], "La30": [7.36, 10.86, 2.18], "La31": [6.46, 4.61, 10.71], "La32": [4.02, 11.33, 0.02], "La33": [5.31, 8.68, 8.92], "La34": [8.42, 8.11, 0.33], "La35": [2.36, 10.85, 9.66], "La36": [3.16, 4.82, 1.18], "La37": [2.68, 2.66, 10.33], "La38": [10.42, 4.86, 11.69], "La39": [9.26, 2.66, 8.71], "La40": [11.43, 7.8, 6.16], "La41": [2.6, 4.99, 4.57], "O42": [13.7, 0.99, 9.83], "O43": [10.68, 9.62, 11.58], "O44": [9.04, 0.3, 3.48], "O45": [5.75, 0.48, 1.49], "O46": [4.12, 3.51, 6.28], "O47": [9.9, 0.02, 6.37], "O48": [3.83, 12.54, 10.68], "O49": [4.22, 10.81, 8.15], "O50": [10.41, 9.34, 8.23], "O51": [6.82, 8.51, 2.63], "O52": [7.16, 2.91, 3.63], "O53": [9.44, 6.22, 1.58], "O54": [1.07, 9.84, 7.94], "O55": [4.53, 5.93, 11.65], "O56": [6.68, -0.18, 10.95], "O57": [13.6, 3.72, 6.82], "O58": [6.92, 11.98, 7.09], "O59": [12.28, 0.83, 3.84], "O60": [8.77, 4.7, 9.81], "O61": [4.46, 9.42, 14.0], "O62": [2.85, 0.79, 2.04], "O63": [1.49, 7.08, 4.57], "O64": [8.97, 3.46, 13.06], "O65": [13.6, 8.9, 11.7], "O66": [9.36, 6.72, 6.78], "O67": [0.82, 0.82, 5.74], "O68": [2.44, 3.52, 12.39], "O69": [7.61, 9.08, 9.07], "O70": [3.99, 6.8, 2.36], "O71": [4.2, 6.32, 5.82], "O72": [7.81, 3.28, 6.62], "O73": [9.55, 9.46, 2.18], "O74": [2.21, 4.11, 8.59], "O75": [9.97, 7.04, 10.69], "O76": [10.15, 0.45, 9.63], "O77": [0.04, 12.14, -0.8], "O78": [4.74, 3.26, 9.47], "O79": [6.17, 6.3, 8.95], "O80": [8.75, 0.69, 0.34], "O81": [6.63, 6.41, 0.06], "O82": [4.5, 4.07, 3.35], "O83": [7.11, 6.02, 4.21], "O84": [11.06, 3.02, 0.91], "O85": [7.36, 2.37, 10.06], "O86": [0.24, 6.95, 7.19], "O87": [5.2, 3.7, 0.49], "O88": [6.73, 9.67, 0.01], "O89": [1.15, 6.62, 0.94], "O90": [3.41, 9.48, 4.81], "O91": [10.41, 3.51, 3.92], "O92": [3.61, 9.33, -1.38], "O93": [6.29, -0.03, 4.3], "O94": [11.18, 3.22, 10.17], "O95": [3.25, 7.37, 8.6], "O96": [12.62, 5.98, 11.01], "O97": [12.51, -1.95, 6.03], "O98": [9.59, 9.13, 5.15], "O99": [1.11, 3.88, 2.87], "O100": [6.24, 9.04, 6.2], "O101": [10.73, 3.74, 7.1], "O102": [12.7, 9.93, 2.89], "O103": [10.87, 6.38, 4.28], "O104": [3.54, 0.73, 5.07], "Zr105": [5.73, 7.85, 12.79]}}, "gap_in_hse06_ev": 4.82, "gap_in_r2scan_ev": 3.8, "levels": [{"charges": "+1/0", "above_valence_edge_in_hse06_ev": 4.55, "below_conduction_edge_in_hse06_ev": 0.28, "above_valence_edge_in_r2scan_ev": 3.77}, {"charges": "0/−1", "above_valence_edge_in_hse06_ev": 4.11, "below_conduction_edge_in_hse06_ev": 0.71, "above_valence_edge_in_r2scan_ev": 3.35, "notes_on_hse06": ["Here a carrier lies mainly on the film's atoms beyond the defect's first neighbours at charge −1, in a trap that the film has anyway or that the defect made."]}, {"charges": "+1/−1", "above_valence_edge_in_hse06_ev": 4.33, "below_conduction_edge_in_hse06_ev": 0.5, "above_valence_edge_in_r2scan_ev": 3.56, "notes_on_hse06": ["Here a carrier lies mainly on the film's atoms beyond the defect's first neighbours at charge −1, in a trap that the film has anyway or that the defect made."]}], "vertical_levels": [{"from_charge": "0", "to_charge": "+1", "above_valence_edge_in_hse06_ev": 3.21, "below_conduction_edge_in_hse06_ev": 1.62}], "gained_by_the_glass_itself_in_hse06_ev": 0.04, "gained_by_the_glass_itself_in_r2scan_ev": 0.04, "states_in_hse06": [{"charge": "+1", "unpaired_electrons": 0, "lowest_of_the_charges_tried_at_fermi_levels": "below 4.33 eV", "formation_energy_in_r2scan_ev": -3.15, "correction_included_in_hse06_ev": 0.01, "bonds_of_the_added_Zr": "O at 1.99, O at 2.01, O at 2.04, O at 2.07, O at 2.14 Å", "other_minima": [{"uncorrected_energy_over_this_in_hse06_ev": 0.13, "unpaired_electrons": 0}], "unpaired_electrons_tried_in_either_method": [0], "starts": {"HSE06": 3, "r²SCAN": 10}, "largest_force_ev_per_angstrom": 0.019, "relaxed_positions_of_atoms_that_moved_over_0.15_angstrom": {"La1": [11.94, 4.76, 2.49], "La3": [1.23, 1.18, 1.05], "La4": [11.77, 8.23, 9.93], "La5": [2.6, 2.03, 7.01], "La7": [5.16, 7.83, 4.42], "La9": [1.45, 8.16, 2.36], "La10": [8.43, 6.55, 8.81], "La12": [8.15, 1.2, 5.62], "La13": [11.67, 1.46, 11.38], "La14": [8.16, 9.27, 6.62], "La17": [10.94, 11.0, 4.18], "La18": [6.49, 5.08, 1.77], "La19": [8.86, 7.62, 3.35], "La20": [12.12, 2.45, 5.52], "La21": [7.72, 1.55, 12.29], "La23": [8.91, 10.73, 9.81], "La24": [4.89, 1.68, 3.41], "La25": [5.75, 0.64, 9.4], "La26": [5.13, 10.94, 6.07], "La28": [10.95, 10.22, 0.67], "La29": [2.11, 11.36, 4.03], "La30": [7.3, 10.84, 2.57], "La31": [6.27, 4.32, 10.59], "La32": [4.22, 11.2, 0.29], "La33": [5.31, 8.52, 9.03], "La34": [7.82, 8.23, -0.1], "La35": [2.23, 10.91, 9.74], "La36": [3.09, 4.67, 1.08], "La37": [2.85, 2.78, 10.45], "La40": [11.43, 7.79, 5.99], "O42": [13.87, 1.09, 10.0], "O43": [10.28, 9.63, 11.26], "O45": [5.9, 0.5, 1.66], "O46": [4.18, 3.62, 6.18], "O47": [10.4, 0.7, 6.22], "O48": [3.76, 12.32, 11.15], "O49": [4.28, 10.77, 8.38], "O50": [10.22, 9.61, 8.08], "O51": [7.04, 9.13, 4.16], "O52": [7.25, 2.93, 3.77], "O53": [8.51, 6.48, 1.25], "O55": [3.91, 4.96, 11.09], "O56": [6.77, -0.5, 11.11], "O58": [7.23, 11.64, 7.25], "O59": [12.62, 0.7, 3.94], "O60": [8.59, 4.56, 9.95], "O61": [4.05, 9.23, 13.95], "O62": [3.12, 0.56, 2.26], "O64": [8.81, 3.48, 13.12], "O65": [13.31, 8.96, 11.64], "O66": [9.12, 6.91, 6.59], "O67": [1.02, 0.8, 5.87], "O68": [2.3, 3.1, 12.68], "O69": [7.63, 8.76, 9.15], "O70": [3.96, 6.79, 2.19], "O71": [4.05, 6.41, 5.87], "O73": [8.95, 9.32, 1.74], "O75": [9.84, 6.93, 10.59], "O76": [10.4, 0.58, 9.52], "O77": [-0.14, 12.09, -0.8], "O78": [4.79, 2.81, 9.24], "O79": [6.11, 6.1, 8.91], "O80": [9.0, 0.9, 0.32], "O81": [5.83, 6.59, -0.04], "O83": [6.97, 6.13, 3.98], "O84": [10.78, 3.45, 0.84], "O85": [7.48, 2.05, 10.05], "O86": [0.12, 7.03, 7.1], "O87": [5.09, 3.57, 0.34], "O88": [5.89, 9.32, 0.92], "O89": [1.23, 6.43, 0.83], "O90": [3.5, 9.56, 4.98], "O92": [3.55, 8.54, -1.1], "O93": [6.34, 0.17, 4.58], "O94": [11.15, 3.37, 10.11], "O96": [12.55, 6.08, 10.91], "O98": [9.79, 9.17, 4.97], "O99": [1.23, 3.91, 2.98], "O100": [5.85, 8.75, 6.69], "O101": [10.75, 4.0, 7.12], "O102": [12.1, 9.65, 2.61], "O103": [10.79, 6.36, 4.06], "O104": [3.72, 0.71, 5.31], "Zr105": [5.33, 7.8, 13.01]}}, {"charge": "0", "unpaired_electrons": 1, "carriers": "on or beside the defect", "formation_energy_in_r2scan_ev": 0.62, "bonds_of_the_added_Zr": "O at 2.06, O at 2.06, O at 2.06, O at 2.09, O at 2.15 Å", "atoms_with_most_spin": [{"atom": "Zr105", "spin": 0.31}, {"atom": "La36", "spin": 0.12, "from_the_added_atom_angstrom": 3.5, "bonds": "O at 2.31, O at 2.40, O at 2.43, O at 2.59, O at 2.62, O at 2.88, O at 2.91 Å"}, {"atom": "La8", "spin": 0.1, "from_the_added_atom_angstrom": 3.8, "bonds": "O at 2.36, O at 2.47, O at 2.47, O at 2.48, O at 2.50, O at 2.93 Å"}, {"atom": "O89", "spin": 0.1, "from_the_added_atom_angstrom": 3.9, "bonds": "La at 2.31, La at 2.33, La at 2.47, La at 2.59 Å"}], "other_minima": [{"uncorrected_energy_over_this_in_hse06_ev": -0.38, "unpaired_electrons": 1, "carriers": "some trapped elsewhere in the film"}, {"uncorrected_energy_over_this_in_hse06_ev": -0.32, "unpaired_electrons": 1, "carriers": "some trapped elsewhere in the film"}], "unpaired_electrons_tried_in_either_method": [1], "starts": {"HSE06": 3, "r²SCAN": 16}, "largest_force_ev_per_angstrom": 0.038, "relaxed_positions_of_atoms_that_moved_over_0.15_angstrom": {"La1": [11.88, 4.72, 2.5], "La3": [1.25, 1.24, 1.07], "La5": [2.59, 2.05, 6.98], "La7": [5.15, 7.83, 4.4], "La9": [1.44, 8.14, 2.24], "La10": [8.43, 6.58, 8.81], "La12": [8.15, 1.2, 5.59], "La13": [11.66, 1.48, 11.37], "La14": [8.18, 9.29, 6.61], "La17": [10.94, 11.0, 4.17], "La18": [6.42, 5.15, 1.76], "La19": [8.84, 7.63, 3.33], "La20": [12.11, 2.44, 5.5], "La22": [9.13, 2.36, 2.26], "La23": [8.92, 10.76, 9.81], "La24": [4.88, 1.68, 3.38], "La25": [5.74, 0.67, 9.37], "La26": [5.13, 10.95, 6.06], "La28": [10.94, 10.27, 0.67], "La29": [2.12, 11.33, 4.0], "La30": [7.27, 10.84, 2.54], "La31": [6.26, 4.34, 10.54], "La32": [4.22, 11.16, 0.23], "La33": [5.31, 8.57, 9.04], "La34": [7.8, 8.28, -0.12], "La35": [2.25, 10.92, 9.73], "La36": [3.04, 4.81, 0.97], "La37": [2.84, 2.78, 10.42], "La40": [11.45, 7.77, 5.94], "O42": [13.85, 1.08, 9.98], "O43": [10.3, 9.66, 11.25], "O45": [5.9, 0.54, 1.63], "O46": [4.15, 3.66, 6.18], "O47": [10.39, 0.67, 6.2], "O48": [3.77, 12.37, 11.09], "O49": [4.28, 10.81, 8.35], "O50": [10.21, 9.64, 8.08], "O51": [7.03, 9.13, 4.12], "O52": [7.23, 2.9, 3.8], "O53": [8.45, 6.51, 1.23], "O55": [3.86, 4.99, 10.97], "O56": [6.79, -0.44, 11.08], "O58": [7.23, 11.66, 7.24], "O59": [12.62, 0.69, 3.92], "O60": [8.58, 4.59, 9.96], "O61": [4.11, 9.26, 14.07], "O62": [3.11, 0.55, 2.24], "O63": [1.41, 7.1, 4.38], "O64": [8.75, 3.51, 13.12], "O65": [13.31, 9.01, 11.65], "O66": [9.13, 6.92, 6.61], "O67": [1.02, 0.8, 5.84], "O68": [2.3, 3.15, 12.64], "O69": [7.64, 8.78, 9.18], "O70": [4.17, 6.79, 2.26], "O71": [3.96, 6.45, 5.88], "O73": [8.95, 9.34, 1.71], "O75": [9.85, 6.95, 10.59], "O76": [10.4, 0.62, 9.51], "O77": [-0.13, 12.14, -0.78], "O78": [4.78, 2.82, 9.2], "O79": [6.1, 6.12, 8.88], "O80": [8.96, 0.92, 0.28], "O81": [5.8, 6.64, -0.1], "O83": [6.97, 6.12, 4.01], "O84": [10.73, 3.44, 0.83], "O85": [7.45, 2.1, 10.03], "O86": [0.13, 7.04, 7.07], "O87": [5.03, 3.65, 0.3], "O88": [5.93, 9.4, 0.88], "O89": [0.96, 6.35, 0.82], "O90": [3.51, 9.57, 5.01], "O91": [10.43, 3.36, 3.98], "O92": [3.67, 8.91, -1.11], "O93": [6.34, 0.16, 4.55], "O94": [11.14, 3.4, 10.12], "O96": [12.58, 6.12, 10.89], "O98": [9.79, 9.16, 4.94], "O100": [5.89, 8.78, 6.69], "O101": [10.73, 4.0, 7.13], "O102": [12.1, 9.65, 2.59], "O103": [10.72, 6.33, 4.07], "O104": [3.71, 0.72, 5.28], "Zr105": [5.31, 7.82, 13.02]}}, {"charge": "−1", "unpaired_electrons": 2, "carriers": "some trapped elsewhere in the film", "lowest_of_the_charges_tried_at_fermi_levels": "above 4.33 eV", "formation_energy_in_r2scan_ev": 3.96, "correction_included_in_hse06_ev": 0.12, "bonds_of_the_added_Zr": "O at 1.99, O at 2.01, O at 2.04, O at 2.08, O at 2.14 Å", "atoms_with_most_spin": [{"atom": "La26", "spin": 0.23, "from_the_added_atom_angstrom": 6.3, "bonds": "O at 2.35, O at 2.42, O at 2.46, O at 2.47, O at 2.49, O at 2.59 Å"}, {"atom": "La25", "spin": 0.21, "from_the_added_atom_angstrom": 6.2, "bonds": "O at 2.34, O at 2.38, O at 2.39, O at 2.50, O at 2.55, O at 2.88 Å"}, {"atom": "La28", "spin": 0.16, "from_the_added_atom_angstrom": 6.4, "bonds": "O at 2.34, O at 2.37, O at 2.38, O at 2.45, O at 2.45 Å"}, {"atom": "La3", "spin": 0.14, "from_the_added_atom_angstrom": 6.1, "bonds": "O at 2.27, O at 2.27, O at 2.36, O at 2.38, O at 2.97 Å"}], "other_minima": [{"uncorrected_energy_over_this_in_hse06_ev": 0.17, "unpaired_electrons": 2, "carriers": "some away from the defect"}, {"uncorrected_energy_over_this_in_hse06_ev": 0.22, "unpaired_electrons": 0}, {"uncorrected_energy_over_this_in_hse06_ev": 0.53, "unpaired_electrons": 0, "carriers": "on or beside the defect"}], "unpaired_electrons_tried_in_either_method": [0, 2], "starts": {"HSE06": 7, "r²SCAN": 22}, "largest_force_ev_per_angstrom": 0.015, "relaxed_positions_of_atoms_that_moved_over_0.15_angstrom": {"La1": [11.94, 4.74, 2.5], "La3": [1.09, 1.12, 1.08], "La4": [11.76, 8.25, 9.95], "La5": [2.69, 2.02, 7.01], "La6": [9.48, 4.81, 5.49], "La7": [5.19, 7.86, 4.51], "La9": [1.42, 8.15, 2.38], "La10": [8.46, 6.54, 8.8], "La12": [8.11, 1.16, 5.66], "La13": [11.69, 1.44, 11.35], "La14": [8.17, 9.27, 6.58], "La17": [10.94, 11.06, 4.1], "La18": [6.53, 5.04, 1.82], "La19": [8.89, 7.62, 3.34], "La20": [12.15, 2.45, 5.57], "La21": [7.73, 1.52, 12.28], "La23": [8.87, 10.75, 9.75], "La24": [4.88, 1.65, 3.38], "La25": [5.66, 0.7, 9.44], "La26": [5.11, 11.02, 6.15], "La28": [10.93, 10.3, 0.67], "La29": [2.12, 11.33, 4.02], "La30": [7.27, 10.8, 2.6], "La31": [6.28, 4.35, 10.66], "La32": [4.21, 11.18, 0.26], "La33": [5.34, 8.52, 9.08], "La34": [7.82, 8.25, -0.11], "La36": [3.08, 4.64, 1.13], "La37": [2.85, 2.78, 10.49], "O42": [13.95, 1.13, 9.97], "O43": [10.24, 9.65, 11.24], "O44": [8.96, 0.28, 3.64], "O45": [5.9, 0.46, 1.63], "O46": [4.16, 3.71, 6.2], "O47": [10.41, 0.75, 6.22], "O48": [3.86, 12.35, 11.04], "O49": [4.34, 10.63, 8.49], "O50": [10.25, 9.54, 8.05], "O51": [7.1, 9.06, 4.16], "O52": [7.24, 2.89, 3.79], "O53": [8.52, 6.47, 1.24], "O55": [3.92, 5.0, 11.19], "O56": [6.8, -0.55, 11.11], "O58": [7.4, 11.48, 7.25], "O59": [12.72, 0.71, 4.07], "O60": [8.6, 4.55, 9.98], "O61": [4.05, 9.22, 14.0], "O62": [3.09, 0.53, 2.18], "O64": [8.83, 3.44, 13.14], "O65": [13.33, 8.96, 11.64], "O66": [9.14, 6.89, 6.59], "O67": [1.05, 0.8, 5.93], "O68": [2.29, 3.05, 12.73], "O69": [7.66, 8.71, 9.22], "O70": [3.91, 6.77, 2.23], "O71": [3.99, 6.48, 5.94], "O72": [7.94, 3.38, 6.66], "O73": [8.94, 9.34, 1.73], "O75": [9.85, 6.92, 10.61], "O76": [10.43, 0.59, 9.5], "O77": [-0.03, 12.06, -0.98], "O78": [4.81, 2.93, 9.36], "O79": [6.14, 6.08, 8.94], "O80": [9.01, 0.89, 0.27], "O81": [5.83, 6.57, 0.01], "O83": [7.0, 6.08, 4.03], "O84": [10.8, 3.46, 0.81], "O85": [7.5, 2.0, 10.04], "O86": [0.13, 7.04, 7.14], "O87": [5.11, 3.55, 0.4], "O88": [5.89, 9.3, 0.97], "O89": [1.2, 6.42, 0.85], "O90": [3.52, 9.56, 5.05], "O91": [10.54, 3.39, 3.94], "O92": [3.57, 8.56, -1.04], "O93": [6.29, 0.11, 4.59], "O94": [11.17, 3.37, 10.11], "O97": [12.6, -1.98, 5.91], "O98": [9.83, 9.18, 4.92], "O99": [1.24, 3.95, 3.01], "O100": [5.88, 8.74, 6.69], "O101": [10.76, 4.02, 7.15], "O102": [12.12, 9.66, 2.58], "O103": [10.81, 6.36, 4.07], "O104": [3.68, 0.74, 5.19], "Zr105": [5.32, 7.77, 13.07]}}]}